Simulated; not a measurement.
{"step": "CH3N(CH3)CHC(CH2)O* → CH3N(CH2)CHC(CH2)O* + H*", "face": "NiSi(010)", "about": "Part of a network of reactions for the thermal atomic layer deposition of NiSi on itself. The slab was cut from the crystal at rev-vdW-DF2's lattice (a = 5.156, b = 3.364, c = 5.600 Å), and is 6.7 Å thick, with its lowest 40% of atoms held and Ni and Si outermost. In rev-vdW-DF2 its surface energy is 16% above that of the lowest face that was tried, (111), at chemical potentials midway between those of the film's equilibria with its two neighbouring solids. In rev-vdW-DF2's tests of this slab with Cl, CO and an adatom, a finer k-mesh than the energies' moved an energy of adsorption by up to 0.01 eV (0.9%), a wider cell (where the site was the same) by 0.05 eV (3.9%), and more held layers by 0.03 eV (2.3%), where the percentages are of those energies' mean size. Large adsorbates in the wide cell also shift the top atoms sideways, by up to 0.5 Å, which those tests don't cover. ", "method": "Plane-wave PAW DFT in our DFT code. rev-vdW-DF2 made the structures and vibrations, from starts that learned potentials proposed, and r²SCAN+rVV10, optB88-vdW and RPBE are single points on those structures. optB88-vdW is close kin to rev-vdW-DF2, so their agreement shows little, and RPBE has no dispersion, so it binds large fragments too weakly. A star marks what is adsorbed. Each fragment is alone in its cell on a clean face, where a film that grows is crowded and rough. Energies are electronic, with no zero-point energy unless they say so. The slab is Ni40Si40, with its lowest 32 atoms held, in a cell of 1.16 nm² by 25 Å, with a dipole correction. Its k-mesh is 2×2 shifted for structures and 3×3 shifted for energies, which are extrapolated from a Gaussian smearing of 0.2 eV. Each energy had a search for lower electronic states. rev-vdW-DF2's also tested for a magnet, and the other methods have spin only where it found one. Wavenumbers are with the slab held still, so by the reduced mass the stretch of a bond to one of its atoms is too low, by up to about half where that atom is much the lighter. Reactants and products are each at their lowest found, and apart, from runs that aren't among those timed here. Atoms count as bonded within 1.22 times the sum of their covalent radii plus 0.1 Å, and hollows of different stacking aren't told apart.", "search": "The learned potential PET-MAD began 18 scans and 40 guesses with the bonds half made, and refined the lowest, which it also tried at 24 other places. Another learned potential climbed from 32 copies of the lowest tops. DFT tried 3 of the lowest paths, and a lower one may exist. Moves between sites and conformers are taken to be faster than the step. One calculator jumped between all these structures, which is the likely cause of any warning on its trajectory's energy.", "known_errors": ["Against 15 barriers of small molecules on Ru, Rh, Ir and NiAl, derived from measurements (three are those of functionals that match molecular beams, one of them RPBE), the mean absolute error was 0.41 eV (46% of the mean size) in rev-vdW-DF2, 0.50 (55%) in r²SCAN+rVV10, 0.35 (39%) in optB88-vdW and 0.16 (18%) in RPBE. On average rev-vdW-DF2 put the 7 from the gas 0.56 eV (77%) too low, the 5 splittings on the surface 0.29 eV (31%) too low and the 3 recombinations 0.28 eV (22%) too high. In rev-vdW-DF2, 29 differences between them of over 0.2 eV (0.87 on average) were 58% off, and 86% had the right sign. So rev-vdW-DF2 missed our pass mark (0.2 eV and 25%, with differences under 50% off and 85% right in sign). RPBE met it. Trends between faces are barely tested. No measured case had a halogen, a precursor or a large ligand, or was on Mo or a silicide.", "A random 162 steps were searched again on PET-MAD alone, about three times as hard and from another seed. In rev-vdW-DF2 its top was over 0.1 eV lower (about 14% of a typical barrier) in 24, and that much higher in 11. Only 10 of the lower ones were converged saddles that lead to the products, and those were at most 0.5 eV lower.", "As a test of the program alone, VASP made r²SCAN+rVV10 single points on the same structures for 1099 steps of smaller fragments without spin. Its barriers differed from our DFT code's by a mean 0.004 eV (0.6% of their mean size), and by at most 0.03."], "outcome": "The top is a saddle that was converged on DFT's forces, with a negative curvature along its mode. DFT relaxations from its two sides gave the structures before and after it. Those could stop at 0.05 eV/Å, so either may be a shelf and no true minimum.", "top_above_the_reactants_eV": {"r²SCAN+rVV10": 1.34, "RPBE": 1.17}, "reaction_energy_eV": {"rev-vdW-DF2": -0.36, "r²SCAN+rVV10": -0.48, "optB88-vdW": -0.36, "RPBE": -0.38, "range": "0.12 eV, 30% of their mean size (0.12 eV without RPBE)", "signs": "agree"}, "rates": {"about": "By transition-state theory, at kT/h over the highest in free energy of the top and the two sides, with no tunnelling, diffusion or count of equivalent paths. Where two fragments meet, a constant is per site, and is to be multiplied by both coverages. The adsorbate's atoms vibrate harmonically on a rigid slab, with imaginary modes and those under 50 cm⁻¹ raised to that, which understates the entropy of what is loosely bound.", "°C": [200, 300, 400], "forward": {"rev-vdW-DF2_zero_point_change_to_the_top_eV": -0.17, "rev-vdW-DF2_prefactor_over_the_top_at_300_°C_per_s": "2.7e+13", "log10_rate_constant_per_s": {"rev-vdW-DF2": [2.0, 4.1, 5.5], "r²SCAN+rVV10": [0.8, 3.1, 4.7], "optB88-vdW": [2.0, 4.0, 5.5], "RPBE": [2.6, 4.6, 6.0], "range": [1.8, 1.5, 1.3], "range_without_RPBE": [1.2, 1.0, 0.8]}}, "backward": {"rev-vdW-DF2_zero_point_change_to_the_top_eV": -0.04, "rev-vdW-DF2_prefactor_over_the_top_at_300_°C_per_s": "3.3e+13", "log10_rate_constant_per_s": {"rev-vdW-DF2": [-3.0, -0.1, 2.0], "r²SCAN+rVV10": [-5.4, -2.1, 0.3], "optB88-vdW": [-3.1, -0.2, 1.9], "RPBE": [-2.6, 0.3, 2.3], "range": [2.8, 2.4, 2.0], "range_without_RPBE": [2.4, 2.0, 1.7]}}}, "in_rev-vdW-DF2": {"apart": {"CH3N(CH3)CHC(CH2)O*": "C to 1 Si; O to 1 Si; C to 1 Ni; N to 1 Si", "CH3N(CH2)CHC(CH2)O*": "C to 1 Si (×2); O to 1 Si", "H*": "H to 1 Si"}, "along_the_path": {"before": {"eV_against_the_top_on_the_structures_mesh": -0.89, "parting_C13–H16_Å": 1.11, "bonded": "C to 1 Si; O to 1 Si"}, "top": {"eV_against_the_top_on_the_structures_mesh": 0.0, "parting_C13–H16_Å": 2.0, "bonded": "C to 1 Si; O to 1 Si; C to 1 Ni; H to 1 Si"}, "after": {"eV_against_the_top_on_the_structures_mesh": -0.68, "parting_C13–H16_Å": 2.92, "bonded": "C to 1 Si; O to 1 Si; C to 1 Ni; H to 1 Si"}}, "at_the_top": {"bonds_to_the_slab_Å": {"C1–Si(s)": [1.93], "O5–Si(s)": [1.78], "C6–Ni(s)": [2.25], "H16–Si(s)": [1.56]}, "own_bonds_Å": {"C1–C4": 1.49, "C4–O5": 1.34, "C4–C6": 1.41, "C6–N8": 1.41, "N8–C9": 1.48, "N8–C13": 1.32}, "bader_charge_e": -1.52, "bader_charges_e": {"C1": -0.59, "C4": 0.59, "O5": -1.34, "C6": 0.27, "N8": -1.15, "C9": 0.29, "C13": 0.52}, "work_function_eV": {"clean": 5.01, "with_it": 3.58}, "d_band_centre_of_the_bonded_atoms_when_clean_eV": -1.77, "largest_move_of_a_slab_atom_Å": 0.14, "wavenumbers_cm-1": "149i 57 92 121 148 167 199 231 299 347 378 414 465 483 491 534 587 646 698 715 766 833 848 918 997 1009 1081 1084 1098 1170 1309 1357 1368 1385 1404 1426 1436 1488 1524 1706 2949 2963 3014 3033 3066 3084 3089 3204", "structure_Å": "C1 0.00 0.00 1.73; H2 -1.10 -0.03 1.74; H3 0.42 -0.71 2.46; C4 0.50 1.39 1.88; O5 -0.35 2.39 1.62; C6 1.85 1.54 2.26; H7 2.34 0.59 2.50; N8 2.53 2.61 2.85; C9 1.89 3.93 3.06; H10 2.48 4.71 2.56; H11 0.88 3.91 2.64; H12 1.84 4.12 4.14; C13 3.79 2.46 3.23; H14 4.22 1.46 3.26; H15 4.31 3.30 3.68; H16 4.80 2.38 1.50; Si(s) 0.73 -0.24 -0.04; Si(s) -1.28 2.46 0.10; Ni(s) 2.21 1.55 0.04; Si(s) 4.33 2.46 0.02"}}, "run_times": ["a search for a fragment's poses with the learned potential PET-MAD (96 atoms): 652 s on 16 vCPUs (Intel Xeon).", "a search for a step's saddles with the learned potential PET-MAD (96 atoms): 1,835 s on 16 vCPUs (Intel Xeon).", "rev-vdW-DF2 search for a saddle and its ends in our DFT code, with the learned potential PET-MAD choosing the steps, 2 runs (96 atoms): 236 to 4,062 s each on 16 vCPUs (AMD EPYC, Intel Xeon).", "rev-vdW-DF2 relaxation of a slab in our DFT code (80 atoms): 40 s on 16 vCPUs (Intel Xeon).", "rev-vdW-DF2 single point on a slab in our DFT code, with a search for lower electronic states, 3 runs (80 to 96 atoms): 38 to 545 s each on 16 vCPUs (AMD EPYC, Intel Xeon).", "r²SCAN+rVV10 single point on a slab in our DFT code, with a search for lower electronic states, 2 runs (80 to 96 atoms): 163 to 477 s each on 16 vCPUs (AMD EPYC, Intel Xeon).", "optB88-vdW single point on a slab in our DFT code, with a search for lower electronic states, 2 runs (80 to 96 atoms): 35 to 65 s each on 16 vCPUs (AMD EPYC).", "RPBE single point on a slab in our DFT code, with a search for lower electronic states, 2 runs (80 to 96 atoms): 28 to 45 s each on 16 vCPUs (AMD EPYC).", "searches for saddles and their ends with a learned potential, and not DFT (96 atoms): 20 s on one shared H100.", "rev-vdW-DF2 force constants of an adsorbate by finite differences in our DFT code, 3 runs (96 atoms): 516 to 708 s each on 16 vCPUs (AMD EPYC, Intel Xeon)."]}